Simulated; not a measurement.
{"property": "formation energy and charge levels of a defect in a 2D semiconductor or insulator", "host": "monolayer MoSe₂ (2H)", "formula": "MoSe2", "defect": "La on a site of Mo", "symbol": "La_Mo", "series": ["Atoms on a site of Mo, in monolayer MoSe₂, with what is put in changing", "Monolayers with La on the site of a cation, with the host changing"], "method": "Plane-wave PAW DFT in our DFT code, on a free-standing monolayer that repeats only in its plane, with no symmetry and no vibrations. r²SCAN+rVV10 made 68 rough relaxations in a cell of 48 sites at one k-point, from different sites, remade bonds, random moves and net spins, and from the lowest neutral shapes among 120 relaxations in the learned potential PET-MAD and in another. r²SCAN+rVV10 relaxed the lowest few at each charge in the main cell of 108 sites at Γ, and HSE06, which has no dispersion here, relaxed the lowest few of those, and each charge's shape at the next. r²SCAN+rVV10 also tried HSE06's lowest. rev-vdW-DF2 relaxed only r²SCAN+rVV10's lowest, or failing that HSE06's. Each of these three functionals has its own lattice, which is held. Forces were brought under 0.025 eV/Å. The charges from −2 to +2 were tried. The screened hybrid is a single point on HSE06's structure. It is r²SCAN with a share of exact exchange that follows the sheet's calculated screening, from 6% at short range to 100% at long range. Spin–orbit coupling is only in the values that name it, which are single points with any moment along the normal. Each listed charge's lowest state in the main cell was tested by our DFT code's search for lower electronic states. A charged cell is corrected to a lone defect by our own form of the dielectric-slab correction (after Komsa and others, Phys. Rev. X 4, 031044), with r²SCAN+rVV10's static polarisabilities and the far atoms' potentials.", "lab_check_and_known_error": "This kind missed its lab check for levels, sites and ionisation energies, and passed it for the type of doping. The levels were measured by tunnelling in Mo and W dichalcogenides on substrates, while these sheets are free, and are themselves uncertain by 0.1 to 0.35 eV. With spin–orbit shifts added, HSE06's one-electron levels missed 21 measured depths by 0.30 eV on average (14% of the gap, against a mark of 10%), mostly by being shallower, and ordered 87% of clearly different pairs rightly. Its charge transition levels missed 12 by 0.29 eV (15%), the screened hybrid's by 0.27 (14%), and both ordered only 55% rightly. HSE06 had the measured type of doping in 24 of 26 cases, and the site, shape or spin in 10 of 14, some of them measured on thicker crystals, and two hosts' ionisation energies missed by 3% on average. Before doubtful measurements were set aside those were 25 of 29, 10 of 15 and, for three hosts, 6%. No formation energy was checked against a measurement. In r²SCAN+rVV10, and mostly in Mo and W dichalcogenides, a cell about twice as large moved formation energies and levels by 0.02 eV on average (under 1% of the mean energy or gap), though a shallow carrier's can move by 0.2. In that functional VASP repeated 49 formation energies to 0.02 eV on average (0.7% of their mean size), and 99 levels to under 0.01 eV (0.3% of the gap). In 59 cases from across this kind, a search with three times the starts found an HSE06 state that was over 0.1 eV lower (4% of a typical gap) at 10 of 195 charges, by up to 0.85 eV, though at none in a Mo or W dichalcogenide.", "definitions": "A defect counts as named while its guests stay near their sites and no other atom leaves its own by most of a bond. Other defects of the same atoms, such as swaps, weren't searched in full. Charge transition levels are thermodynamic, between the lowest shapes and spins found at each charge, and include the weakly screened energy of charging a sheet in vacuum. Of the band gaps, only the screened hybrid's and G₀W₀'s have that energy too, so a level just beyond another method's edge (a negative depth) can be inside a free sheet's gap. The screened hybrid's depths can be a few tenths of an eV too large, as its gap is mostly wider than G₀W₀'s and lacks spin–orbit coupling. A substrate or a dielectric would narrow the gap, and make donors and acceptors shallower. A carrier spreads over the cell if its mean weight on the outer half of the atoms is over 60% of that on all. A charge that is only such a carrier isn't counted, and a method that doesn't hold a charge has no value for its levels. A defect that is positive at mid-gap acts as a donor, and one that is negative as an acceptor, while a neutral one may still be a deep trap. There two charges are given where a level lies within 0.1 eV, and a neutral defect's spread carrier counts as given up. The screening length is 2π times the in-plane polarisability. One-electron levels are Kohn–Sham eigenvalues above that method's valence band, aligned by the far atoms with no charge correction. They're among the ten bands on either side of the last filled one, less those that spread over the cell. Without spin or spin–orbit coupling each holds two electrons. HSE06's solid reservoirs have r²SCAN+rVV10's cells, which are scaled to its own minimum unless they hold layers, chains or molecules. In a limit that is rich in one of the host's elements, the monolayer sets the other's, and no further compound is considered. A method in which the monolayer is unstable against its elements has no such limits. Heights count from the bent sheet, and nearest atoms are in Å from the defect's middle, with z along the normal. Moments are Hirshfeld's. A small v is a vacancy.", "notes": ["La_Mo(+1) is counted, in r²SCAN+rVV10 and the runs that start from it, with a net spin of 0 μB.", "La_Mo(+1) has another spin within 0.05 eV in HSE06, so its spin is undecided.", "La_Mo(0) is counted, in r²SCAN+rVV10 and the runs that start from it, with a net spin of 1 μB.", "La_Mo(0) has another spin within 0.05 eV in HSE06, so its spin is undecided.", "La_Mo(-1) has another spin within 0.05 eV in HSE06, so its spin is undecided.", "La_Mo(-1) ended with other moments in r²SCAN+rVV10 with spin–orbit coupling than it started with.", "In HSE06 the level to the charge +2 lies well inside the valence band, and isn't listed.", "The charge -3 wasn't tried, and may be stable too.", "In the screened hybrid the charge +1 is stable over less than 0.15 eV, which is within the method's error."], "host_values": {"lattice_constants_Å": {"HSE06": [3.281], "r²SCAN+rVV10": [3.304], "rev-vdW-DF2": [3.304]}, "bonds_in_HSE06_Å": {"Mo–Se": [2.51]}, "band_gap_eV": {"HSE06": 1.98, "screened hybrid": 2.44, "r²SCAN+rVV10": 1.57, "rev-vdW-DF2": 1.49, "r²SCAN+rVV10 with spin–orbit coupling": 1.46, "G₀W₀ from r²SCAN, on HSE06's structure": 2.18}, "valence_band_from_the_vacuum_eV": {"HSE06": -5.72, "screened hybrid": -5.99, "r²SCAN+rVV10": -5.58, "rev-vdW-DF2": -5.53, "r²SCAN+rVV10 with spin–orbit coupling": -5.48}, "static_screening_length_in_r²SCAN+rVV10_Å": 49.5, "carriers_trapped_by_the_perfect_sheet": {"about": "In the same cells and methods, the sheet with no defect was searched for a pair of holes or of electrons that traps itself, from joined atoms and broken bonds, and in HSE06 for a single carrier, from a few distortions. A positive depth means that they are lower trapped than in the band, and a negative one that the state is metastable. No barrier to trapping was calculated, and none of this was checked against a measurement.", "states": [{"carriers": "an electron", "structure_in_HSE06": "No bond is made or broken. The largest moment is 0.53 μB, on Mo.", "transition": "(0/-1)", "below_the_conduction_band_eV": {"HSE06": -0.29, "screened hybrid": -0.07}}]}, "formation_energy_eV_per_formula_unit": {"HSE06": -2.31, "r²SCAN+rVV10": -2.05, "rev-vdW-DF2": -1.85}}, "formation_energy_when_neutral_eV": {"caution": "Some of these results are doubtful; see the notes after them.", "from double-hcp La and bcc Mo": {"HSE06": 1.55, "r²SCAN+rVV10": 1.19, "rev-vdW-DF2": 1.48}, "on the two limits": "They are lower bounds, since a guest's own compounds with the host's elements may form first, which can raise them by several eV.", "Mo-rich, with La from double-hcp La": {"HSE06": 1.55, "r²SCAN+rVV10": 1.19, "rev-vdW-DF2": 1.48}, "Se-rich, with La from double-hcp La": {"HSE06": -0.76, "r²SCAN+rVV10": -0.86, "rev-vdW-DF2": -0.37}, "notes_on_the_results": {"caution": ["At the charge 0, r²SCAN+rVV10 has another shape or spin than HSE06, and rev-vdW-DF2 starts from that."]}}, "charge_with_the_Fermi_level_at_mid_gap": {"HSE06": "0 or -1", "screened hybrid": "0 or -1", "r²SCAN+rVV10": "0 or -1", "rev-vdW-DF2": "0 or -1"}, "charges_stable_within_the_gap": {"HSE06": [0, -1, -2], "screened hybrid": [1, 0, -1, -2]}, "charge_transition_levels": [{"transition": "(+1/0)", "from_the_vacuum_eV": {"HSE06": -5.85, "screened hybrid": -5.85, "r²SCAN+rVV10": -5.79, "rev-vdW-DF2": -5.73, "r²SCAN+rVV10 with spin–orbit coupling": -5.76}, "above_the_valence_band_eV": {"HSE06": -0.13, "screened hybrid": 0.14, "r²SCAN+rVV10": -0.21, "rev-vdW-DF2": -0.19, "r²SCAN+rVV10 with spin–orbit coupling": -0.28}, "below_the_conduction_band_eV": {"HSE06": 2.11, "screened hybrid": 2.3, "r²SCAN+rVV10": 1.79, "rev-vdW-DF2": 1.69, "r²SCAN+rVV10 with spin–orbit coupling": 1.75}, "notes_on_the_results": {"caution": ["At the charge +1, r²SCAN+rVV10 has another shape or spin than HSE06, and rev-vdW-DF2 starts from that. At the charge 0, r²SCAN+rVV10 has another shape or spin than HSE06, and rev-vdW-DF2 starts from that."]}}, {"transition": "(0/-1)", "caution": "Some of these results are doubtful; see the notes after them.", "from_the_vacuum_eV": {"HSE06": -4.75, "screened hybrid": -4.76, "r²SCAN+rVV10": -4.79, "rev-vdW-DF2": -4.88, "r²SCAN+rVV10 with spin–orbit coupling": -4.78}, "above_the_valence_band_eV": {"HSE06": 0.97, "screened hybrid": 1.22, "r²SCAN+rVV10": 0.79, "rev-vdW-DF2": 0.66, "r²SCAN+rVV10 with spin–orbit coupling": 0.7}, "below_the_conduction_band_eV": {"HSE06": 1.01, "screened hybrid": 1.21, "r²SCAN+rVV10": 0.78, "rev-vdW-DF2": 0.84, "r²SCAN+rVV10 with spin–orbit coupling": 0.77}, "notes_on_the_results": {"caution": ["At the charge 0, r²SCAN+rVV10 has another shape or spin than HSE06, and rev-vdW-DF2 starts from that."]}}, {"transition": "(-1/-2)", "from_the_vacuum_eV": {"HSE06": -3.98, "screened hybrid": -3.99, "r²SCAN+rVV10": -4.03, "rev-vdW-DF2": -4.14, "r²SCAN+rVV10 with spin–orbit coupling": -4.01}, "above_the_valence_band_eV": {"HSE06": 1.74, "screened hybrid": 1.99, "r²SCAN+rVV10": 1.55, "rev-vdW-DF2": 1.4, "r²SCAN+rVV10 with spin–orbit coupling": 1.47}, "below_the_conduction_band_eV": {"HSE06": 0.23, "screened hybrid": 0.44, "r²SCAN+rVV10": 0.02, "rev-vdW-DF2": 0.1, "r²SCAN+rVV10 with spin–orbit coupling": -0.01}}], "agreement_of_the_methods": "HSE06, r²SCAN+rVV10 and rev-vdW-DF2 agree on the sign of the formation energy from the elements, and span 0.36 eV, or 23% of the largest. HSE06, screened hybrid, r²SCAN+rVV10 and rev-vdW-DF2 agree on its charge at mid-gap, though a level lies close to there. From the vacuum, the 4 functionals' (+1/0) levels span 0.12 eV, or 6% of HSE06's gap. From the vacuum, the 4 functionals' (0/-1) levels span 0.13 eV, or 7% of HSE06's gap. From the vacuum, the 4 functionals' (-1/-2) levels span 0.16 eV, or 8% of HSE06's gap.", "states": [{"charge": 1, "method": "HSE06", "net_spin_μB": 2, "structure": "One La lies on a site of Mo, with 6 Se at 2.83 (×2) and 2.85 (×4) Å and 6 Mo at 3.44 (×2), 3.47 (×2) and 3.53 (×2) Å.", "largest_moments_μB": ["Mo 0.45", "Mo 0.45", "Mo 0.38", "Mo 0.38", "La 0.14", "Mo 0.10", "Mo 0.10"], "Bader_charges_e": ["La +1.60"], "one_electron_levels_in_the_gap_eV": {"HSE06": ["0.51: up, empty, 61% on Mo, 33% on Se, 6% on La", "1.34: up, empty, 72% on Mo, 26% on Se", "1.87: up, empty, 55% on Mo, 43% on Se", "1.98: up, empty, 54% on Mo, 44% on Se", "0.51: down, empty, 65% on Mo, 30% on Se, 5% on La", "0.89: down, empty, 69% on Mo, 26% on Se, 5% on La", "1.02: down, empty, 59% on Mo, 33% on Se, 9% on La", "1.75: down, empty, 68% on Mo, 31% on Se"], "r²SCAN+rVV10 with spin–orbit coupling": ["0.14 (×2): empty", "0.46 (×2): empty", "1.07 (×2): empty"]}, "charge_correction_eV": 0.69, "nearest_atoms": ["La 0.00 0.00 0.00", "Se 0.00 2.23 1.75", "Se 0.00 2.23 -1.75", "Se 1.95 -1.17 1.72", "Se 1.95 -1.17 -1.72", "Se -1.95 -1.17 -1.72", "Se -1.95 -1.17 1.72", "Mo -1.67 3.01 0.00", "Mo 1.67 3.01 0.00", "Mo 3.47 -0.10 0.00", "Mo -3.47 -0.10 0.00", "Mo -1.84 -3.01 0.00", "Mo 1.84 -3.01 0.00"], "next_states_found": [{"higher_by_eV": {"HSE06": 0.0}, "net_spin_μB": 0, "structure": "One La lies on a site of Mo, with 6 Se at 2.83 (×2) and 2.85 (×4) Å and 6 Mo at 3.44 (×2), 3.47 (×2) and 3.53 (×2) Å. Its moments are opposed (a broken-symmetry state), so this isn't a true gap between multiplets."}]}, {"charge": 0, "method": "HSE06", "net_spin_μB": 3, "structure": "One La lies on a site of Mo, with 6 Se at 2.85 Å and 6 Mo at 3.46 Å.", "largest_moments_μB": ["Mo 0.43", "Mo 0.43", "Mo 0.43", "Mo 0.43", "Mo 0.43", "Mo 0.43", "La 0.23"], "Bader_charges_e": ["La +1.58"], "one_electron_levels_in_the_gap_eV": {"HSE06": ["1.33: up, empty, 72% on Mo, 26% on Se", "1.89 (×2): up, empty, 54% on Mo, 44% on Se", "0.98 (×2): down, empty, 69% on Mo, 26% on Se, 6% on La", "1.12: down, empty, 56% on Mo, 35% on Se, 9% on La"], "r²SCAN+rVV10 with spin–orbit coupling": ["0.46: empty", "0.50: empty", "0.57: empty", "1.06: empty", "1.23: empty", "1.46: empty"]}, "nearest_atoms": ["La 0.00 0.00 -0.01", "Se 1.94 -1.12 1.75", "Se 0.01 2.24 1.75", "Se -1.94 -1.12 -1.76", "Se 0.01 2.24 -1.76", "Se 1.95 -1.12 -1.75", "Se -1.94 -1.12 1.75", "Mo -1.66 3.04 0.00", "Mo -3.46 -0.08 0.00", "Mo 1.80 -2.96 0.00", "Mo 3.46 -0.08 0.00", "Mo 1.67 3.03 0.00", "Mo -1.79 -2.96 0.00"], "next_states_found": [{"higher_by_eV": {"HSE06": 0.01}, "net_spin_μB": 1, "structure": "One La lies on a site of Mo, with 6 Se at 2.84 Å and 6 Mo at 3.46 Å. Its moments are opposed (a broken-symmetry state), so this isn't a true gap between multiplets."}]}, {"charge": -1, "method": "HSE06", "net_spin_μB": 2, "structure": "One La lies on a site of Mo, with 6 Se at 2.83 (×4) and 2.85 (×2) Å and 6 Mo at 3.43 (×3) and 3.45 (×3) Å.", "largest_moments_μB": ["Mo 0.49", "Mo 0.48", "Mo 0.40", "Mo 0.39", "La 0.16", "Mo 0.08", "Mo 0.07"], "Bader_charges_e": ["La +1.56"], "one_electron_levels_in_the_gap_eV": {"HSE06": ["0.04: up, filled, 62% on Mo, 34% on Se", "0.33: up, filled, 62% on Mo, 31% on Se, 7% on La", "1.53: up, empty, 68% on Mo, 30% on Se", "1.93: up, empty, 54% on Mo, 44% on Se", "0.34: down, filled, 67% on Mo, 28% on Se, 5% on La", "1.08: down, empty, 68% on Mo, 26% on Se, 6% on La", "1.15: down, empty, 58% on Mo, 34% on Se, 8% on La"], "r²SCAN+rVV10 with spin–orbit coupling": ["0.03 (×2): filled", "0.27 (×2): filled", "0.60 (×2): empty", "1.27 (×2): empty"]}, "charge_correction_eV": 0.74, "nearest_atoms": ["La 0.00 0.00 0.00", "Se -1.92 -1.13 1.75", "Se -1.92 -1.13 -1.75", "Se 1.92 -1.13 1.75", "Se 1.92 -1.13 -1.76", "Se 0.00 2.24 1.76", "Se 0.00 2.24 -1.76", "Mo -1.73 -2.97 0.00", "Mo 1.72 -2.97 0.00", "Mo 3.44 -0.11 0.00", "Mo -3.45 -0.11 0.00", "Mo 1.65 3.03 0.00", "Mo -1.66 3.03 0.00"], "next_states_found": [{"higher_by_eV": {"HSE06": 0.0}, "net_spin_μB": 0, "structure": "One La lies on a site of Mo, with 6 Se at 2.83 (×4) and 2.85 (×2) Å and 6 Mo at 3.43 (×2) and 3.45 (×4) Å. Its moments are opposed (a broken-symmetry state), so this isn't a true gap between multiplets."}, {"higher_by_eV": {"HSE06": 0.38}, "net_spin_μB": 4, "structure": "One La lies on a site of Mo, with 6 Se at 2.85 Å and 6 Mo at 3.49 Å."}]}, {"charge": -2, "method": "HSE06", "net_spin_μB": 1, "structure": "One La lies on a site of Mo, with 6 Se at 2.82 (×2) and 2.84 (×4) Å and 6 Mo at 3.40 (×2), 3.43 (×2) and 3.46 (×2) Å.", "largest_moments_μB": ["Mo 0.45", "Mo 0.45", "La 0.08", "Mo -0.07", "Mo -0.07", "Mo 0.06", "Mo 0.06"], "Bader_charges_e": ["La +1.54"], "one_electron_levels_in_the_gap_eV": {"HSE06": ["0.15: up, filled, 63% on Mo, 34% on Se", "0.37: up, filled, 71% on Mo, 25% on Se", "0.49: up, filled, 56% on Mo, 36% on Se, 8% on La", "1.76: up, empty, 65% on Mo, 33% on Se", "0.40: down, filled, 70% on Mo, 25% on Se, 5% on La", "0.48: down, filled, 61% on Mo, 32% on Se, 7% on La", "1.20: down, empty, 62% on Mo, 31% on Se, 7% on La"], "r²SCAN+rVV10 with spin–orbit coupling": ["0.13: filled", "0.31: filled", "0.37: filled", "0.44 (×2): filled", "0.68: empty", "1.40: empty"]}, "charge_correction_eV": 2.95, "nearest_atoms": ["La 0.00 0.00 0.00", "Se 1.89 -1.09 1.78", "Se 1.89 -1.09 -1.78", "Se -1.94 -1.10 1.76", "Se -0.01 2.23 1.76", "Se -1.94 -1.10 -1.76", "Se -0.01 2.23 -1.76", "Mo 3.40 -0.03 0.00", "Mo 1.72 -2.93 0.00", "Mo 1.67 2.99 0.00", "Mo -1.76 -2.94 0.00", "Mo -3.46 -0.09 0.00", "Mo -1.65 3.04 0.00"]}], "run_times": ["r²SCAN+rVV10 single point in our DFT code (48 atoms): 16 s on 4 vCPUs (AMD EPYC).", "r²SCAN+rVV10 rough relaxations of the search, up to eight in turn, in our DFT code, 17 runs (48 atoms): 84 to 1,612 s each on 4 vCPUs (AMD EPYC 9755).", "relaxations with a learned potential, and not DFT (48 atoms): 5 s on one shared H100.", "relaxations with the learned potential PET-MAD, and not DFT (48 atoms): 63 s on 16 vCPUs (Intel Xeon).", "r²SCAN+rVV10 single point in our DFT code, 7 runs (108 atoms): 37 to 183 s each on 16 vCPUs (AMD EPYC, AMD EPYC 9755, Intel Xeon 6975P-C).", "r²SCAN+rVV10 relaxation in our DFT code, 10 runs (108 atoms): 204 to 360 s each on 16 vCPUs (AMD EPYC 9755, Intel Xeon 6975P-C, Intel Xeon Platinum 8488C).", "HSE06 single point in our DFT code (108 atoms): 18 s on one H200.", "HSE06 relaxation in our DFT code, 12 runs (108 atoms): 18 to 30 s each on one H100.", "HSE06 search for a lower electronic state in our DFT code, 6 runs (108 atoms): 45 to 74 s each on one H100.", "r²SCAN+rVV10 search for a lower electronic state in our DFT code, 6 runs (108 atoms): 410 to 622 s each on 16 vCPUs (AMD EPYC 9755, Intel Xeon 6975P-C).", "screened hybrid single point in our DFT code (108 atoms): 23 s on one H200.", "screened hybrid single point with a search for a lower electronic state in our DFT code, 5 runs (108 atoms): 107 to 142 s each on one H100.", "rev-vdW-DF2 single point in our DFT code (108 atoms): 30 s on 16 vCPUs (AMD EPYC).", "rev-vdW-DF2 relaxation with a search for a lower electronic state in our DFT code, 5 runs (108 atoms): 340 to 385 s each on 16 vCPUs (AMD EPYC 9755, Intel Xeon 6975P-C).", "r²SCAN+rVV10 spin–orbit single point in our DFT code (108 atoms): 14 s on one H200.", "r²SCAN+rVV10 spin–orbit single point with a search for a lower electronic state in our DFT code, 5 runs (108 atoms): 46 to 92 s each on one H100."]}